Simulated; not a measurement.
{"material": "amorphous Sc₀.₇Si₀.₃O₁.₆₅ on Si", "family": "amorphous insulators on silicon, germanium and other cubic channels", "design": {"channel": "Si", "host": "Sc", "guest": "Si", "share": 0.3, "nitrogen": 0}, "what": "one periodic stack of amorphous Sc₀.₇Si₀.₃O₁.₆₅ and Si(001), with two interfaces", "formula": "Sc32O92Si102", "method": "A stack is periodic, with two abrupt interfaces on Si(001), and has no native oxide, interlayer, hydrogen or fixed charge. The insulator has just enough extra anions to take the electrons of the faces' cut bonds. The insulator was melted and quenched between the faces by the learned potential PET-MAD, with every mass set to 25 u, under restraints that keep the channel whole, its back bonds free of anions, the anions apart and the film unpolarised. Then r²SCAN relaxed it for up to about eight steps at one k-point, with the channel's inner planes held, and lined up the two sides by the potentials at their atoms. The insulator's edges are medians over 6 cells of the glass alone, which PET-MAD quenched and r²SCAN relaxed. They are from PBE0 with 1/ε∞ of exact exchange, in one snapshot of PET-MAD's zero-point and 300 K vibrations. The channel's edges are HSE06's at r²SCAN's lattice, with the valence edge raised as spin–orbit coupling raises r²SCAN's. The code is our DFT code, but for the channel's lattice and spin–orbit shift and the glass's ε∞, which are VASP's.", "check_against_measurements": {"summary": "This method failed its check, against internal photoemission from one group on 12 channels and photoemission from seven groups on silicon. Between channels, a change in the insulator's conduction edge over the channel's valence edge was 0.68 eV off (root mean square), where 0.5 was allowed and predicting no change gives 0.70. A change of insulator was 0.69 eV off for electrons, against 0.64, and 0.87 for holes, against 0.92. Without silica, both were about twice as far off as predicting no change. Against internal photoemission, the conduction edges of insulators other than silica lay 0.5 eV too low on silicon, on average, and 0.5 eV too high on germanium. Barriers for holes were 0.7 eV too high on average, and Al₂O₃'s and HfO₂'s on silicon 0.9 to 2.3 eV too high. Nine of the alloy channels weren't compared, SiGe among them. The channel's gap, which the barrier for electrons subtracts, is unchecked, as are the density, the permittivity and the bonds.", "properties": {}}, "caveats": ["The potential feels no long-range field, and it sets where the ions near the interface end up, and so the interface's dipole. Melting eight pairs again in r²SCAN moved their mean barriers by up to 0.7 eV, and the standard errors leave that out.", "A stack has a gap if r²SCAN gives it over 0.3 eV at its one k-point. The others are averaged in, and the mean is unsound if they are the majority.", "By our own rule, a cell is partly crystallised if its cations' strongest Bragg peak is over half a perfect crystal's. Glassy ones have 0.15 to 0.4 of it, and some lie between.", "The hybrid's gaps of these glasses can miss those of real films by about 2 eV either way. Silica's is 9.9 eV against a measured 8.9 (Afanas'ev and Stesmans, 2000)."], "against_photoemission": "This very pair wasn't compared. In the check's Sc₂O₃ on Si, the insulator's conduction edge over the channel's valence edge is 0.33 eV below one group's measured value, and the barrier for holes is 0.51 eV above what follows from that group's gap of the insulator. This design may miss by another amount.", "this_stack": {"electron_barrier_ev": 1.712, "hole_barrier_ev": 4.01, "r2scan_gap_at_one_k_point_ev": 1.268}, "mean_of_all_stacks": {"electron_barrier_ev": 2.138, "hole_barrier_ev": 3.585, "percent_with_a_gap": 100.0}, "partly_crystallised": false, "strongest_bragg_peak_of_the_cations": 0.227, "mean_atom_of_the_channel_faces": {"bonds_to_insulator_anions": 2.0, "bonds_to_insulator_cations": 0.0, "bonds_along_the_face": 0.0, "share_with_under_four_bonds": 0.0}, "largest_force_left_ev_angstrom": 0.074, "quench_ps": 13.8, "structure_from_learned_potential": {"lattice_angstrom": [[10.88, 0.0, 0.0], [0.0, 10.88, 0.0], [0.0, 0.0, 31.268]], "sites_fractional": [["Si", 0.9721, 0.9877, 0.4355], ["Si", 0.2849, 0.2675, 0.4303], ["Si", 0.9932, 0.4711, 0.4368], ["Si", 0.2661, 0.7684, 0.4422], ["Si", 0.4956, 0.9574, 0.4405], ["Si", 0.7782, 0.2664, 0.4364], ["Si", 0.4756, 0.4863, 0.4312], ["Si", 0.7865, 0.7658, 0.4353], ["Si", 0.13, 0.3679, 0.3903], ["Si", 0.3957, 0.1165, 0.3945], ["Si", 0.1243, 0.8759, 0.3968], ["Si", 0.3637, 0.6279, 0.3918], ["Si", 0.6304, 0.3769, 0.394], ["Si", 0.8719, 0.1244, 0.3896], ["Si", 0.6322, 0.8626, 0.3927], ["Si", 0.8918, 0.6227, 0.3931], ["Si", 0.0007, 0.248, 0.3473], ["Si", 0.2524, 0.0017, 0.3513], ["Si", 0.0066, 0.7529, 0.349], ["Si", 0.2464, 0.5006, 0.3474], ["Si", 0.507, 0.2499, 0.3492], ["Si", 0.7456, 0.9973, 0.3482], ["Si", 0.4985, 0.7466, 0.3487], ["Si", 0.7538, 0.5042, 0.3498], ["Si", 0.125, 0.125, 0.3045], ["Si", 0.375, 0.375, 0.3045], ["Si", 0.125, 0.625, 0.3045], ["Si", 0.375, 0.875, 0.3045], ["Si", 0.625, 0.125, 0.3045], ["Si", 0.875, 0.375, 0.3045], ["Si", 0.625, 0.625, 0.3045], ["Si", 0.875, 0.875, 0.3045], ["Si", 0.0, 0.0, 0.261], ["Si", 0.25, 0.25, 0.261], ["Si", 0.0, 0.5, 0.261], ["Si", 0.25, 0.75, 0.261], ["Si", 0.5, 0.0, 0.261], ["Si", 0.75, 0.25, 0.261], ["Si", 0.5, 0.5, 0.261], ["Si", 0.75, 0.75, 0.261], ["Si", 0.125, 0.375, 0.2175], ["Si", 0.375, 0.125, 0.2175], ["Si", 0.125, 0.875, 0.2175], ["Si", 0.375, 0.625, 0.2175], ["Si", 0.625, 0.375, 0.2175], ["Si", 0.875, 0.125, 0.2175], ["Si", 0.625, 0.875, 0.2175], ["Si", 0.875, 0.625, 0.2175], ["Si", 0.0, 0.25, 0.174], ["Si", 0.25, 0.0, 0.174], ["Si", 0.0, 0.75, 0.174], ["Si", 0.25, 0.5, 0.174], ["Si", 0.5, 0.25, 0.174], ["Si", 0.75, 0.0, 0.174], ["Si", 0.5, 0.75, 0.174], ["Si", 0.75, 0.5, 0.174], ["Si", 0.125, 0.125, 0.1305], ["Si", 0.375, 0.375, 0.1305], ["Si", 0.125, 0.625, 0.1305], ["Si", 0.375, 0.875, 0.1305], ["Si", 0.625, 0.125, 0.1305], ["Si", 0.875, 0.375, 0.1305], ["Si", 0.625, 0.625, 0.1305], ["Si", 0.875, 0.875, 0.1305], ["Si", 0.0017, 0.001, 0.0864], ["Si", 0.2439, 0.254, 0.0839], ["Si", 0.9981, 0.4994, 0.0834], ["Si", 0.2535, 0.7481, 0.088], ["Si", 0.497, 0.0019, 0.0877], ["Si", 0.7478, 0.2544, 0.0877], ["Si", 0.4995, 0.5033, 0.0852], ["Si", 0.7517, 0.7451, 0.0849], ["Si", 0.122, 0.3777, 0.0359], ["Si", 0.3716, 0.1246, 0.0426], ["Si", 0.1319, 0.8733, 0.0451], ["Si", 0.3745, 0.6291, 0.0413], ["Si", 0.63, 0.3828, 0.0419], ["Si", 0.8725, 0.1286, 0.0456], ["Si", 0.6233, 0.8761, 0.0456], ["Si", 0.8705, 0.6201, 0.0365], ["Si", 0.9706, 0.2592, 0.9966], ["Si", 0.2785, 0.9698, 0.9997], ["Si", 0.0191, 0.7419, 0.0009], ["Si", 0.2285, 0.5359, 0.9945], ["Si", 0.521, 0.2347, 0.0046], ["Si", 0.7256, 0.0239, 0.0043], ["Si", 0.4925, 0.7684, 0.9991], ["Si", 0.7656, 0.4689, 0.9876], ["O", 0.4262, 0.2075, 0.792], ["Sc", 0.4821, 0.7957, 0.6528], ["O", 0.2343, 0.7406, 0.4918], ["Sc", 0.0358, 0.9879, 0.7464], ["O", 0.0153, 0.2068, 0.6245], ["Sc", 0.6455, 0.6692, 0.9054], ["O", 0.3237, 0.7231, 0.6321], ["Sc", 0.5236, 0.5253, 0.5339], ["O", 0.7708, 0.067, 0.8234], ["O", 0.0154, 0.0266, 0.809], ["O", 0.3681, 0.9305, 0.5577], ["Sc", 0.6163, 0.5725, 0.7174], ["Si", 0.8441, 0.9446, 0.6791], ["O", 0.5544, 0.95, 0.4876], ["Sc", 0.1074, 0.1829, 0.5137], ["Si", 0.5159, 0.2269, 0.9106], ["Sc", 0.2422, 0.6155, 0.8969], ["O", 0.9519, 0.483, 0.873], ["O", 0.0067, 0.1715, 0.9576], ["Sc", 0.0034, 0.2056, 0.6921], ["O", 0.2093, 0.2287, 0.8405], ["O", 0.9354, 0.9724, 0.5669], ["Si", 0.6376, 0.533, 0.8111], ["O", 0.2632, 0.4404, 0.6569], ["Sc", 0.8357, 0.0505, 0.5217], ["Si", 0.0719, 0.4854, 0.7347], ["O", 0.9717, 0.8243, 0.9622], ["Sc", 0.0578, 0.5235, 0.5442], ["Sc", 0.3411, 0.5425, 0.6136], ["O", 0.9204, 0.6542, 0.5425], ["O", 0.2237, 0.4488, 0.8648], ["O", 0.4392, 0.7695, 0.7657], ["Sc", 0.5612, 0.8783, 0.5471], ["O", 0.7165, 0.5123, 0.5357], ["O", 0.2696, 0.03, 0.6315], ["O", 0.6893, 0.0144, 0.5555], ["O", 0.0596, 0.8123, 0.7736], ["O", 0.9049, 0.1327, 0.7392], ["O", 0.9211, 0.7041, 0.8272], ["O", 0.6576, 0.2283, 0.8938], ["Sc", 0.8493, 0.8734, 0.9199], ["O", 0.714, 0.4899, 0.9382], ["Sc", 0.788, 0.3646, 0.8908], ["O", 0.6409, 0.2387, 0.5939], ["O", 0.9803, 0.003, 0.668], ["O", 0.8673, 0.8728, 0.7244], ["O", 0.6168, 0.948, 0.7623], ["O", 0.6685, 0.855, 0.8859], ["Sc", 0.8909, 0.7195, 0.7643], ["Sc", 0.7289, 0.3176, 0.5365], ["O", 0.1802, 0.8492, 0.6978], ["O", 0.7371, 0.0518, 0.6828], ["Si", 0.3316, 0.4705, 0.7014], ["O", 0.3924, 0.3546, 0.7265], ["Sc", 0.0631, 0.3621, 0.8375], ["O", 0.2482, 0.7405, 0.8208], ["O", 0.8827, 0.3712, 0.4496], ["O", 0.2558, 0.968, 0.7667], ["Sc", 0.9038, 0.795, 0.5898], ["O", 0.9961, 0.0654, 0.4803], ["O", 0.7187, 0.7568, 0.5571], ["Si", 0.9431, 0.6335, 0.8727], ["O", 0.5463, 0.3247, 0.5264], ["O", 0.054, 0.5097, 0.4816], ["O", 0.6023, 0.7577, 0.7039], ["O", 0.8335, 0.6823, 0.9039], ["Si", 0.4952, 0.3067, 0.7625], ["O", 0.2283, 0.006, 0.952], ["O", 0.4425, 0.5659, 0.6887], ["O", 0.3785, 0.3775, 0.4443], ["O", 0.6224, 0.129, 0.9953], ["Sc", 0.0932, 0.8462, 0.838], ["O", 0.9471, 0.9926, 0.8827], ["O", 0.2174, 0.5405, 0.7296], ["O", 0.5684, 0.7093, 0.9599], ["Sc", 0.6189, 0.0125, 0.8633], ["O", 0.1861, 0.0877, 0.5599], ["Si", 0.318, 0.0521, 0.5824], ["O", 0.4827, 0.0799, 0.9077], ["O", 0.7969, 0.8793, 0.6353], ["O", 0.8904, 0.2225, 0.5522], ["Sc", 0.2751, 0.0077, 0.6976], ["O", 0.5626, 0.6285, 0.843], ["Sc", 0.4307, 0.7669, 0.8324], ["Sc", 0.0692, 0.0206, 0.6081], ["Sc", 0.1154, 0.1073, 0.9138], ["Sc", 0.3572, 0.9339, 0.9076], ["O", 0.7512, 0.6866, 0.478], ["Sc", 0.6752, 0.0421, 0.618], ["Si", 0.9806, 0.2991, 0.5863], ["O", 0.5474, 0.9178, 0.614], ["O", 0.5152, 0.5558, 0.4743], ["Si", 0.7772, 0.6498, 0.5273], ["O", 0.9795, 0.6012, 0.7257], ["O", 0.1127, 0.8389, 0.5951], ["O", 0.9359, 0.2269, 0.8573], ["O", 0.7621, 0.978, 0.9577], ["O", 0.4874, 0.2858, 0.957], ["O", 0.8686, 0.3594, 0.9759], ["O", 0.2142, 0.9778, 0.8678], ["Sc", 0.9073, 0.5222, 0.661], ["O", 0.7149, 0.6113, 0.7744], ["O", 0.7478, 0.2054, 0.4836], ["Si", 0.2786, 0.3128, 0.8785], ["O", 0.8658, 0.8879, 0.4545], ["O", 0.0925, 0.3352, 0.5533], ["O", 0.3711, 0.7511, 0.8946], ["O", 0.9716, 0.6772, 0.6362], ["O", 0.4436, 0.9209, 0.7], ["O", 0.6188, 0.2444, 0.7437], ["Si", 0.507, 0.2813, 0.5749], ["Sc", 0.7237, 0.0988, 0.7507], ["O", 0.4502, 0.9504, 0.841], ["O", 0.2302, 0.2123, 0.474], ["Si", 0.9115, 0.083, 0.8413], ["O", 0.1461, 0.1253, 0.715], ["O", 0.5447, 0.4498, 0.7792], ["O", 0.219, 0.2548, 0.9206], ["O", 0.3723, 0.8734, 0.4415], ["O", 0.9261, 0.4312, 0.5998], ["O", 0.0565, 0.4225, 0.7802], ["O", 0.4276, 0.3062, 0.8781], ["O", 0.3899, 0.8737, 0.9803], ["O", 0.0246, 0.3947, 0.6958], ["O", 0.7398, 0.5257, 0.6785], ["Si", 0.532, 0.8549, 0.7369], ["Sc", 0.1426, 0.7444, 0.6468], ["O", 0.0758, 0.6977, 0.8859], ["Sc", 0.3133, 0.0773, 0.8149], ["O", 0.7165, 0.449, 0.8429], ["Sc", 0.2402, 0.7783, 0.7578], ["O", 0.2031, 0.5911, 0.5732], ["O", 0.4119, 0.1683, 0.5798], ["O", 0.1205, 0.6395, 0.9842], ["Sc", 0.2767, 0.7602, 0.5533], ["O", 0.457, 0.4165, 0.5901], ["O", 0.4502, 0.6804, 0.5583], ["O", 0.2871, 0.5199, 0.9476]]}, "structure_after_r2scan": {"lattice_angstrom": [[10.88, 0.0, 0.0], [0.0, 10.88, 0.0], [0.0, 0.0, 31.268]], "sites_fractional": [["Si", 0.9673, 0.9881, 0.4349], ["Si", 0.2829, 0.2684, 0.4304], ["Si", 0.9884, 0.4709, 0.4364], ["Si", 0.2639, 0.7695, 0.4415], ["Si", 0.4926, 0.9589, 0.4398], ["Si", 0.7748, 0.2666, 0.4353], ["Si", 0.4714, 0.4876, 0.4314], ["Si", 0.7818, 0.7666, 0.4344], ["Si", 0.1275, 0.3681, 0.3908], ["Si", 0.3934, 0.1172, 0.395], ["Si", 0.1224, 0.8772, 0.3972], ["Si", 0.3619, 0.6289, 0.3917], ["Si", 0.6272, 0.3785, 0.3945], ["Si", 0.8689, 0.1245, 0.3891], ["Si", 0.628, 0.8628, 0.3925], ["Si", 0.8889, 0.6231, 0.3931], ["Si", 0.9999, 0.2478, 0.3471], ["Si", 0.2521, 0.0017, 0.3512], ["Si", 0.0057, 0.7527, 0.3489], ["Si", 0.2455, 0.5001, 0.3474], ["Si", 0.5056, 0.2496, 0.3492], ["Si", 0.744, 0.9958, 0.3476], ["Si", 0.497, 0.7458, 0.3482], ["Si", 0.7524, 0.5031, 0.3496], ["Si", 0.125, 0.125, 0.3045], ["Si", 0.375, 0.375, 0.3045], ["Si", 0.125, 0.625, 0.3045], ["Si", 0.375, 0.875, 0.3045], ["Si", 0.625, 0.125, 0.3045], ["Si", 0.875, 0.375, 0.3045], ["Si", 0.625, 0.625, 0.3045], ["Si", 0.875, 0.875, 0.3045], ["Si", 0.0, 0.0, 0.261], ["Si", 0.25, 0.25, 0.261], ["Si", 0.0, 0.5, 0.261], ["Si", 0.25, 0.75, 0.261], ["Si", 0.5, 0.0, 0.261], ["Si", 0.75, 0.25, 0.261], ["Si", 0.5, 0.5, 0.261], ["Si", 0.75, 0.75, 0.261], ["Si", 0.125, 0.375, 0.2175], ["Si", 0.375, 0.125, 0.2175], ["Si", 0.125, 0.875, 0.2175], ["Si", 0.375, 0.625, 0.2175], ["Si", 0.625, 0.375, 0.2175], ["Si", 0.875, 0.125, 0.2175], ["Si", 0.625, 0.875, 0.2175], ["Si", 0.875, 0.625, 0.2175], ["Si", 0.0, 0.25, 0.174], ["Si", 0.25, 0.0, 0.174], ["Si", 0.0, 0.75, 0.174], ["Si", 0.25, 0.5, 0.174], ["Si", 0.5, 0.25, 0.174], ["Si", 0.75, 0.0, 0.174], ["Si", 0.5, 0.75, 0.174], ["Si", 0.75, 0.5, 0.174], ["Si", 0.125, 0.125, 0.1305], ["Si", 0.375, 0.375, 0.1305], ["Si", 0.125, 0.625, 0.1305], ["Si", 0.375, 0.875, 0.1305], ["Si", 0.625, 0.125, 0.1305], ["Si", 0.875, 0.375, 0.1305], ["Si", 0.625, 0.625, 0.1305], ["Si", 0.875, 0.875, 0.1305], ["Si", 0.0021, 0.0002, 0.0865], ["Si", 0.2439, 0.2536, 0.0845], ["Si", 0.9974, 0.5, 0.0838], ["Si", 0.2528, 0.749, 0.0882], ["Si", 0.4972, 0.001, 0.088], ["Si", 0.7473, 0.2541, 0.088], ["Si", 0.4993, 0.5036, 0.0857], ["Si", 0.7529, 0.7451, 0.0848], ["Si", 0.1196, 0.3768, 0.0369], ["Si", 0.3707, 0.124, 0.0432], ["Si", 0.1307, 0.8718, 0.0444], ["Si", 0.3749, 0.6303, 0.042], ["Si", 0.6275, 0.3821, 0.0421], ["Si", 0.8714, 0.127, 0.0462], ["Si", 0.6233, 0.8752, 0.0457], ["Si", 0.873, 0.6209, 0.0356], ["Si", 0.9671, 0.2596, 0.9982], ["Si", 0.2783, 0.9698, 0.0006], ["Si", 0.0243, 0.7393, 0.9986], ["Si", 0.2308, 0.5313, 0.9975], ["Si", 0.5196, 0.2323, 0.0051], ["Si", 0.7244, 0.0239, 0.0053], ["Si", 0.4916, 0.7698, 0.9995], ["Si", 0.7649, 0.4699, 0.9897], ["O", 0.4393, 0.2004, 0.7954], ["Sc", 0.473, 0.7975, 0.6522], ["O", 0.2274, 0.7365, 0.4909], ["Sc", 0.0268, 0.9935, 0.7448], ["O", 0.0048, 0.209, 0.6229], ["Sc", 0.6428, 0.6669, 0.9054], ["O", 0.3121, 0.7183, 0.6376], ["Sc", 0.5115, 0.527, 0.534], ["O", 0.7652, 0.0708, 0.8234], ["O", 0.0082, 0.031, 0.8081], ["O", 0.3571, 0.9308, 0.5562], ["Sc", 0.6101, 0.576, 0.7188], ["Si", 0.8314, 0.9463, 0.6781], ["O", 0.5562, 0.9573, 0.4867], ["Sc", 0.0985, 0.1881, 0.5113], ["Si", 0.5116, 0.2305, 0.9105], ["Sc", 0.2265, 0.6128, 0.9077], ["O", 0.9498, 0.4864, 0.8737], ["O", 0.0022, 0.1718, 0.9589], ["Sc", 0.9906, 0.2086, 0.6901], ["O", 0.2137, 0.2446, 0.8349], ["O", 0.9237, 0.9724, 0.5656], ["Si", 0.6319, 0.5353, 0.8128], ["O", 0.2662, 0.4296, 0.6577], ["Sc", 0.8244, 0.0504, 0.5194], ["Si", 0.0626, 0.4856, 0.7342], ["O", 0.9747, 0.823, 0.9603], ["Sc", 0.0449, 0.5257, 0.5437], ["Sc", 0.3259, 0.5414, 0.6135], ["O", 0.9072, 0.6562, 0.5429], ["O", 0.2147, 0.4556, 0.8687], ["O", 0.4318, 0.773, 0.7663], ["Sc", 0.5525, 0.8853, 0.5459], ["O", 0.705, 0.5142, 0.5351], ["O", 0.2597, 0.0326, 0.6296], ["O", 0.6813, 0.0165, 0.5561], ["O", 0.0516, 0.8199, 0.772], ["O", 0.8956, 0.1346, 0.7378], ["O", 0.9177, 0.7048, 0.8261], ["O", 0.6542, 0.2406, 0.8958], ["Sc", 0.8458, 0.8737, 0.9201], ["O", 0.7133, 0.4945, 0.9403], ["Sc", 0.786, 0.3702, 0.8937], ["O", 0.6271, 0.2407, 0.5937], ["O", 0.9662, 0.0059, 0.666], ["O", 0.8564, 0.8762, 0.7236], ["O", 0.6063, 0.9525, 0.7622], ["O", 0.6643, 0.8558, 0.8856], ["Sc", 0.8882, 0.7229, 0.7635], ["Sc", 0.7177, 0.3195, 0.5341], ["O", 0.1671, 0.8644, 0.6971], ["O", 0.725, 0.054, 0.6823], ["Si", 0.327, 0.4623, 0.7033], ["O", 0.3843, 0.3474, 0.7305], ["Sc", 0.0583, 0.3663, 0.8374], ["O", 0.2369, 0.7539, 0.8178], ["O", 0.88, 0.3691, 0.4506], ["O", 0.2511, 0.9813, 0.7652], ["Sc", 0.891, 0.7973, 0.5894], ["O", 0.9884, 0.0669, 0.48], ["O", 0.7031, 0.7577, 0.5562], ["Si", 0.9394, 0.6361, 0.872], ["O", 0.5364, 0.3265, 0.5254], ["O", 0.0464, 0.5122, 0.4818], ["O", 0.5924, 0.7613, 0.7036], ["O", 0.8296, 0.6844, 0.9031], ["Si", 0.4943, 0.3056, 0.7646], ["O", 0.2262, 0.0053, 0.9528], ["O", 0.4379, 0.5588, 0.6935], ["O", 0.3742, 0.3796, 0.4455], ["O", 0.623, 0.1296, 0.9946], ["Sc", 0.0866, 0.8492, 0.8374], ["O", 0.9416, 0.9956, 0.8823], ["O", 0.2091, 0.5297, 0.7294], ["O", 0.5632, 0.7125, 0.9588], ["Sc", 0.6104, 0.0077, 0.8605], ["O", 0.1739, 0.089, 0.5579], ["Si", 0.306, 0.0532, 0.5802], ["O", 0.4801, 0.0831, 0.9047], ["O", 0.7828, 0.8799, 0.6348], ["O", 0.8752, 0.2242, 0.5523], ["Sc", 0.2677, 0.0193, 0.6956], ["O", 0.5535, 0.6303, 0.8438], ["Sc", 0.4151, 0.7612, 0.8336], ["Sc", 0.057, 0.0233, 0.6061], ["Sc", 0.1059, 0.1006, 0.9156], ["Sc", 0.3507, 0.9349, 0.9075], ["O", 0.7436, 0.6886, 0.4772], ["Sc", 0.661, 0.0482, 0.6177], ["Si", 0.9676, 0.3012, 0.5851], ["O", 0.5336, 0.923, 0.6135], ["O", 0.5067, 0.56, 0.4748], ["Si", 0.7648, 0.6516, 0.5265], ["O", 0.9767, 0.6063, 0.7241], ["O", 0.1042, 0.842, 0.5945], ["O", 0.9329, 0.2299, 0.8569], ["O", 0.7622, 0.9757, 0.959], ["O", 0.4788, 0.2807, 0.9578], ["O", 0.8669, 0.3604, 0.9767], ["O", 0.2079, 0.9852, 0.8674], ["Sc", 0.8982, 0.5268, 0.6605], ["O", 0.707, 0.6128, 0.7753], ["O", 0.7397, 0.205, 0.4826], ["Si", 0.2739, 0.3178, 0.8771], ["O", 0.8607, 0.8886, 0.4542], ["O", 0.0791, 0.3376, 0.5521], ["O", 0.3495, 0.7502, 0.8955], ["O", 0.9615, 0.6828, 0.6361], ["O", 0.4312, 0.9211, 0.7], ["O", 0.6163, 0.2503, 0.7422], ["Si", 0.4948, 0.2827, 0.5736], ["Sc", 0.7162, 0.1017, 0.7506], ["O", 0.4406, 0.9425, 0.8417], ["O", 0.2281, 0.2124, 0.4744], ["Si", 0.9063, 0.087, 0.8411], ["O", 0.1341, 0.1306, 0.7125], ["O", 0.5406, 0.4472, 0.7824], ["O", 0.2096, 0.2472, 0.9159], ["O", 0.3705, 0.8739, 0.4455], ["O", 0.9153, 0.4334, 0.5998], ["O", 0.0405, 0.4273, 0.7801], ["O", 0.4228, 0.3124, 0.8788], ["O", 0.3898, 0.8756, 0.9808], ["O", 0.0111, 0.3969, 0.6953], ["O", 0.7322, 0.5329, 0.6785], ["Si", 0.5225, 0.8579, 0.7369], ["Sc", 0.1314, 0.7525, 0.6475], ["O", 0.0703, 0.7025, 0.8849], ["Sc", 0.309, 0.0811, 0.8157], ["O", 0.7141, 0.46, 0.8461], ["Sc", 0.2365, 0.7957, 0.7563], ["O", 0.187, 0.595, 0.575], ["O", 0.4005, 0.1688, 0.5774], ["O", 0.1288, 0.639, 0.9784], ["Sc", 0.2642, 0.7603, 0.5519], ["O", 0.4423, 0.417, 0.5883], ["O", 0.4332, 0.6762, 0.5617], ["O", 0.2947, 0.504, 0.9518]]}, "definitions": "The barrier for holes is the channel's valence edge less the insulator's, and that for electrons is the insulator's conduction edge less the channel's. By our own rule, the glass's valence edge passes over one filled level for every 20 anions, which in oxides usually puts it 0.2 to 0.7 eV under the highest, and with nitrogen can put it further. Its conduction edge passes over up to as many empty levels that are spread over fewer than ten atoms.", "run_times": ["r²SCAN and HSE06 on the channel's crystal in our DFT code (8 atoms): 26 s on 16 vCPUs (Intel Xeon).", "melt, quench and vibrations of the glass with PET-MAD, 6 runs (106 atoms): 912 to 1,011 s each on 4 vCPUs (Intel Xeon).", "r²SCAN relaxation of the glass in our DFT code, 6 runs (106 atoms): 208 to 504 s each on 16 vCPUs (AMD EPYC, Intel Xeon).", "levels of the glass in our DFT code, once with HSE06 and twice with dielectric-dependent PBE0, 6 runs (106 atoms): 251 to 939 s each on 16 vCPUs (AMD EPYC, Intel Xeon).", "melt and quench of the insulator on the channel with PET-MAD, 10 runs (226 atoms): 924 to 1,342 s each on 16 vCPUs (AMD EPYC).", "r²SCAN relaxation of the stack in our DFT code, 10 runs (226 atoms): 119 to 184 s each on 16 vCPUs (AMD EPYC, Intel Xeon)."]}